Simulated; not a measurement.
{"formula": "USnTe", "space_group": "P4/nmm", "property": "electric field gradients and quadrupole couplings", "method": {"name": "r²SCAN+rVV10", "program": "dft", "known_error": "In our tests on 74 crystals, none a known magnet or with a U, 83 quadrupole couplings lay typically 10% from the measured ones, but small ones can be far off, and in four salts with nearly degenerate d orbitals Fe's Mössbauer splittings were mostly 1.6 to 3 times too large."}, "notes": ["The gradients are for atoms at rest. Vzz is the tensor's principal value of largest size.", "Spin–orbit coupling is left out, which can move the gradients at and beside U, Sn and Te. In our tests it moved some heavy elements' by next to nothing, and Bi's in Bi₂Se₃ by over half.", "The gradients are those of the magnetic state, whose order, uneven filling of the orbitals or slight distortion can give a site a gradient or an asymmetry that the structure's symmetry forbids. Where it makes a site's atoms differ, the largest is given.", "The remaining notes are on the crystal's structure and ground state.", "A partly filled 5f shell has several states in r²SCAN, and a calculation can end in one that is up to 0.1 eV per atom above the lowest, with another gap and another ranking of the magnetic orders. In our tests, r²SCAN's volumes for metals with moments on uranium ran from 4% too small to 7% too large.", "DFT can miss strong correlation in the 5f bands of uranium, so the real states at the Fermi level may be quite different.", "r²SCAN+rVV10 can give a metal moments that are too large, or that the real one lacks, and can choose the wrong order."], "caution": "Some of these results are doubtful; see the notes after them.", "structure": {"origin_choice": 2, "cell": {"a": 4.267, "c": 9.326}, "sites": [["U", "2c", 0.25, 0.25, 0.2755], ["Sn", "2a", 0.75, 0.25, 0], ["Te", "2c", 0.25, 0.25, 0.6284]], "relaxed_in": "r²SCAN+rVV10", "starting_structure": "a measured one from the Crystallography Open Database"}, "values": {"sites": {"U": {"Vzz_1e21_V_per_m2": null}, "Sn": {"Vzz_1e21_V_per_m2": -30.4, "asymmetry": 0.0, "Vzz_axis": "along c"}, "Te": {"Vzz_1e21_V_per_m2": 0.51, "asymmetry": 0.0}}}, "ground_state": {"method": "r²SCAN+rVV10", "program": "dft", "energy_above_hull_meV_per_atom": 0, "magnetic_order": "antiferromagnetic"}, "notes_on_the_results": {"notes": ["In 10²¹ V/m², Vzz comes out as +8.22 (asymmetry 0.00) at U. That isn't given as a value, since the f shell may be partly filled, and this calculation can't be relied on for which of its orbitals are filled.", "By Löwdin's projections, Sn's p orbital along the axis of Vzz holds 1.13 electrons, and the two across it 0.77 each on average. These counts move charge from anions to cations, so they compare only between sites with like neighbours, and to about 0.03 electron. In our tests such counts followed large changes of a gradient, but not always those of about 10%.", "At Te, a coarser mesh of k-points may change the gradient by up to a quarter, or by 0.04 × 10²¹ V/m² where it is small.", "The remaining notes are on the crystal's structure and ground state.", "The ground state's moments on uranium are the spins alone, without the orbital moments that spin–orbit coupling brings. The real moments on uranium, and their order, may be quite different, and in many such metals they vanish."]}, "run_times": {"this_property": ["r²SCAN+rVV10 single point with electric field gradients, 2 runs (12 atoms, spin-polarised): 45 s (256 k-points) and 53 s (576 k-points) on 16 vCPUs (AMD EPYC).", "r²SCAN+rVV10 single point (12 atoms, 256 k-points, spin-polarised): 44 s on 16 vCPUs (AMD EPYC).", "Together these used 38 vCPU-minutes."]}}